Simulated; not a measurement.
{"formula": "Rh2FeSn", "space_group": "I4/mmm", "property": "formation and cohesive energy", "units": {"formation energy": "eV per atom", "cohesive energy": "eV per atom"}, "notes": ["These energies are for 0 K, without zero-point motion, and without spin–orbit coupling unless their method names it.", "The starting structure is a calculated one from the Materials Project, with 4 atoms in the primitive cell.", "Each ground state has the lowest of a few collinear magnetic orders, which needn't be the real crystal's.", "A method without structure_from relaxed the crystal itself. Its time sums all of its runs on this crystal, with any search of magnetic orders. A method with structure_from starts from that ground state, whose runs its time leaves out, and so does one with relaxed_again_from, which then relaxes the crystal by its own method. Runs on elements and free atoms, which many crystals share, are mostly left out too. Machines differ, so like runs' times can differ severalfold. K-points are counted before symmetry."], "notes_on_several_methods": [{"methods": ["r²SCAN", "r²SCAN+D3", "r²SCAN+D4", "r²SCAN, corrected for spin–orbit coupling"], "note": "r²SCAN puts grey tin, the reference for Sn, too far below white tin, so a metal's formation energy can be about 0.1 eV too high for each Sn atom."}], "calculated": {"learned potentials": [{"method": "MACE-MPA-0 (a learned potential that was trained on PBE), at its own relaxed structure and not DFT's", "program": "UPET 0.3.1; MACE 0.3.16; ASE 3.30", "values": {"formation energy": -0.307}, "vCPU_hours": 0.4, "longest_run": "The learned potentials MACE-MPA-0, PET-MAD, PET-OMat and PET-OMATPES, relaxation in each (8 atoms): 32 s on 4 vCPUs (AMD EPYC)", "time_is_shared_with": ["PET-OMATPES", "PET-OMat"]}, {"method": "PET-OMat (a learned potential that was trained on PBE), at its own relaxed structure and not DFT's", "program": "UPET 0.3.1; MACE 0.3.16; ASE 3.30", "values": {"formation energy": -0.277}, "vCPU_hours": 0.4, "longest_run": "The learned potentials MACE-MPA-0, PET-MAD, PET-OMat and PET-OMATPES, relaxation in each (8 atoms): 32 s on 4 vCPUs (AMD EPYC)", "time_is_shared_with": ["PET-OMATPES", "MACE-MPA-0"]}, {"method": "PET-OMATPES (a learned potential that was trained on r²SCAN), at its own relaxed structure and not DFT's", "program": "UPET 0.3.1; MACE 0.3.16; ASE 3.30", "notes": ["In our tests against r²SCAN, PET-OMATPES's formation energies were typically 0.1 eV too high for each Fe (with a scatter of 0.15)."], "values": {"formation energy": -0.373}, "vCPU_hours": 0.4, "longest_run": "The learned potentials MACE-MPA-0, PET-MAD, PET-OMat and PET-OMATPES, relaxation in each (8 atoms): 32 s on 4 vCPUs (AMD EPYC)", "time_is_shared_with": ["PET-OMat", "MACE-MPA-0"]}], "the local density approximation": [{"method": "LDA", "program": "our DFT code", "notes": ["Its PAW files were made for PBE, and in tests two programs' LDA formation energies typically differed by 0.01 eV per atom, and by 0.02 in oxides."], "values": {"formation energy": -0.201}, "magnetic_order": "ferromagnetic", "vCPU_hours": 0.4, "longest_run": "Our DFT code, LDA single point (16 atoms, 180 k-points, spin-polarised, light settings): 64 s on 4 vCPUs (Intel Xeon)"}], "GGAs": [{"method": "AM05", "program": "VASP 6.6.1", "values": {"formation energy": -0.278}, "magnetic_order": "ferromagnetic", "notes_on_the_results": {"notes": ["Its formation energy is from fcc Rh (space group Fm-3m), hcp Fe (space group P6_3/mmc, antiferromagnetic in AM05, unlike the real metal; AM05 puts this form 46 meV per atom lower than bcc Fe) and grey Sn (space group Fd-3m)."]}}, {"method": "BLYP", "program": "our DFT code", "values": {"formation energy": -0.168}, "magnetic_order": "ferromagnetic", "vCPU_hours": 0.29, "longest_run": "Our DFT code, BLYP single point (16 atoms, 180 k-points, spin-polarised, light settings): 33 s on 4 vCPUs (AMD EPYC)"}, {"method": "PBE", "program": "VASP 6.6.1", "values": {"formation energy": -0.281}, "magnetic_order": "ferromagnetic"}, {"method": "PBE", "program": "our DFT code", "values": {"formation energy": -0.282}, "magnetic_order": "ferromagnetic", "vCPU_hours": 0.52, "longest_run": "Our DFT code, PBE single point (8 atoms, 810 k-points, spin-polarised): 96 s on 4 vCPUs (Intel Xeon)"}, {"method": "PBEsol", "program": "our DFT code", "values": {"formation energy": -0.273}, "magnetic_order": "ferromagnetic", "vCPU_hours": 0.41, "longest_run": "Our DFT code, PBEsol single point (16 atoms, 180 k-points, spin-polarised, light settings): 69 s on 4 vCPUs (Intel Xeon)", "notes_on_the_results": {"notes": ["Its formation energy is from fcc Rh (space group Fm-3m), hcp Fe (space group P6_3/mmc, antiferromagnetic in PBEsol, unlike the real metal; PBEsol puts this form 37 meV per atom lower than bcc Fe) and white Sn (space group I4_1/amd; PBEsol puts this form 26 meV per atom lower than grey Sn)."]}}, {"method": "PBEsol", "program": "VASP 6.6.1", "values": {"formation energy": -0.27}, "magnetic_order": "ferromagnetic", "notes_on_the_results": {"notes": ["Its formation energy is from fcc Rh (space group Fm-3m), hcp Fe (space group P6_3/mmc, antiferromagnetic in PBEsol, unlike the real metal; PBEsol puts this form 36 meV per atom lower than bcc Fe) and white Sn (space group I4_1/amd; PBEsol puts this form 30 meV per atom lower than grey Sn)."]}}, {"method": "revPBE", "program": "our DFT code", "values": {"formation energy": -0.29}, "magnetic_order": "ferromagnetic", "vCPU_hours": 0.47, "longest_run": "Our DFT code, revPBE single point (16 atoms, 180 k-points, spin-polarised, light settings): 71 s on 4 vCPUs (Intel Xeon)"}, {"method": "RPBE", "program": "our DFT code", "values": {"formation energy": -0.293}, "magnetic_order": "ferromagnetic", "vCPU_hours": 0.35, "longest_run": "Our DFT code, RPBE single point (16 atoms, 144 k-points, spin-polarised, light settings): 46 s on 4 vCPUs (Intel Xeon)"}], "GGAs with dispersion forces": [{"method": "BEEF-vdW", "program": "VASP 6.6.1", "values": {"formation energy": -0.318}, "magnetic_order": "ferromagnetic"}, {"method": "optB88-vdW", "program": "VASP 6.6.1", "values": {"formation energy": -0.251}, "magnetic_order": "ferromagnetic"}, {"method": "PBE+D3", "program": "our DFT code", "values": {"formation energy": -0.311}, "magnetic_order": "ferromagnetic", "vCPU_hours": 0.42, "longest_run": "Our DFT code, PBE+D3 single point (16 atoms, 144 k-points, spin-polarised, light settings): 48 s on 4 vCPUs (Intel Xeon)"}, {"method": "rev-vdW-DF2", "program": "VASP 6.6.1", "values": {"formation energy": -0.268}, "magnetic_order": "ferromagnetic"}, {"method": "revPBE+D3", "program": "our DFT code", "values": {"formation energy": -0.338}, "magnetic_order": "ferromagnetic", "vCPU_hours": 0.41, "longest_run": "Our DFT code, revPBE+D3 single point (16 atoms, 144 k-points, spin-polarised, light settings): 43 s on 4 vCPUs (Intel Xeon)"}, {"method": "rVV10", "program": "VASP 6.6.1", "values": {"formation energy": -0.232}, "magnetic_order": "ferromagnetic"}, {"method": "vdW-DF-cx", "program": "VASP 6.6.1", "values": {"formation energy": -0.282}, "magnetic_order": "ferromagnetic"}, {"method": "vdW-DF2", "program": "VASP 6.6.1", "values": {"formation energy": -0.149}, "magnetic_order": "ferromagnetic"}, {"method": "vdW-DF3-opt2", "program": "VASP 6.6.1", "values": {"formation energy": -0.263}, "magnetic_order": "ferromagnetic"}, {"method": "BEEF-vdW, with its ensemble's spread", "program": "VASP 6.6.1", "relaxed_again_from": "r²SCAN", "magnetic_order_of_its_ground_state": "ferromagnetic", "uncertainty_of_the_calculation": {"formation energy": 0.11}, "values": {"formation energy": -0.318}}], "meta-GGAs": [{"method": "LAK", "program": "VASP 6.6.1", "values": {"formation energy": -0.354}, "magnetic_order": "ferromagnetic"}, {"method": "OFR2", "program": "VASP 6.6.1", "notes": ["In our tests this functional took one or more elements, which it isn't run on, to energies that seem too low by over 0.1 eV per atom. A compound could do the same."], "values": {"formation energy": -0.291}, "magnetic_order": "ferromagnetic"}, {"method": "r²SCAN", "program": "our DFT code", "values": {"formation energy": -0.383, "cohesive energy": 5.09}, "magnetic_order": "ferromagnetic", "vCPU_hours": 0.89, "longest_run": "Our DFT code, r²SCAN relaxation (4 atoms, 3,456 k-points, spin-polarised, 4 steps): 52 s on 4 vCPUs (Intel Xeon Platinum 8488C)"}, {"method": "r²SCAN", "program": "VASP 6.6.1", "values": {"formation energy": -0.379, "cohesive energy": 5.06}, "magnetic_order": "ferromagnetic"}, {"method": "r²SCAN", "program": "ABINIT 10.8.3", "values": {"formation energy": -0.38}, "magnetic_order": "ferromagnetic"}, {"method": "r²SCAN+D3", "program": "our DFT code", "values": {"formation energy": -0.404}, "magnetic_order": "ferromagnetic", "vCPU_hours": 0.93, "longest_run": "Our DFT code, r²SCAN+D3 relaxation (8 atoms, 800 k-points, spin-polarised, 5 steps): 31 s on 16 vCPUs (AMD EPYC)"}, {"method": "r²SCAN+D4", "program": "our DFT code", "values": {"formation energy": -0.394}, "magnetic_order": "ferromagnetic", "vCPU_hours": 1.0, "longest_run": "Our DFT code, r²SCAN+D4 single point (16 atoms, 144 k-points, spin-polarised, light settings): 29 s on 4 vCPUs (AMD EPYC)"}, {"method": "r²SCAN+rVV10", "program": "our DFT code", "values": {"formation energy": -0.401, "cohesive energy": 5.41}, "magnetic_order": "ferromagnetic", "vCPU_hours": 0.97, "longest_run": "Our DFT code, r²SCAN+rVV10 relaxation (16 atoms, 243 k-points, spin-polarised, 4 steps): 29 s on 16 vCPUs (AMD EPYC)"}, {"method": "r²SCAN+rVV10, corrected for spin–orbit coupling", "program": "our DFT code", "structure_from": "r²SCAN+rVV10", "spin_orbit_shift_from": {"formation energy": "r²SCAN+rVV10+SOC in our DFT code", "cohesive energy": "r²SCAN+rVV10+SOC in our DFT code"}, "values": {"formation energy": -0.397}, "vCPU_hours": 0.42, "longest_run": "Our DFT code, r²SCAN+rVV10+SOC single point with density of states (4 atoms, 14×14×14 k-mesh): 94 s on 16 vCPUs (Intel Xeon)"}, {"method": "r²SCAN, corrected for spin–orbit coupling", "program": "our DFT code", "structure_from": "r²SCAN", "spin_orbit_shift_from": {"formation energy": "r²SCAN+SOC in our DFT code", "cohesive energy": "r²SCAN+SOC in our DFT code"}, "values": {"formation energy": -0.379}, "vCPU_hours": 0.2, "longest_run": "Our DFT code, r²SCAN+SOC single point with density of states (4 atoms, 14×14×14 k-mesh): 3.0 min on 4 vCPUs (AMD EPYC 9R45)"}], "hybrid functionals": [{"method": "B3LYP", "program": "our DFT code", "values": {"formation energy": -0.494}, "magnetic_order": "ferromagnetic", "vCPU_hours": 17, "longest_run": "Our DFT code, B3LYP relaxation (8 atoms, 216 k-points, spin-polarised, 6 steps): 25 min on 16 vCPUs (AMD EPYC)"}, {"method": "HSE06", "program": "our DFT code", "values": {"formation energy": -0.646}, "magnetic_order": "ferromagnetic", "vCPU_hours": 20, "longest_run": "Our DFT code, HSE06 relaxation (8 atoms, 216 k-points, spin-polarised, 8 steps): 47 min on 16 vCPUs (Intel Xeon)"}, {"method": "HSE06+D3", "program": "our DFT code", "values": {"formation energy": -0.708}, "magnetic_order": "ferromagnetic", "vCPU_hours": 11, "longest_run": "Our DFT code, HSE06+D3 relaxation (8 atoms, 216 k-points, spin-polarised, 6 steps): 15 min on 16 vCPUs (AMD EPYC)"}, {"method": "HSEsol", "program": "our DFT code", "values": {"formation energy": -0.643}, "magnetic_order": "ferromagnetic", "vCPU_hours": 9.7, "longest_run": "Our DFT code, HSEsol relaxation (8 atoms, 216 k-points, spin-polarised, 5 steps): 12 min on 16 vCPUs (AMD EPYC)"}, {"method": "PBE0", "program": "our DFT code", "values": {"formation energy": -0.681}, "magnetic_order": "ferromagnetic", "vCPU_hours": 24, "longest_run": "Our DFT code, PBE0 relaxation (8 atoms, 216 k-points, spin-polarised, 5 steps): 32 min on 16 vCPUs (Intel Xeon)"}, {"method": "r²SCAN0", "program": "our DFT code", "values": {"formation energy": -0.735}, "magnetic_order": "ferromagnetic", "vCPU_hours": 19, "longest_run": "Our DFT code, r²SCAN0 single point (8 atoms, 216 k-points, spin-polarised): 23 min on 16 vCPUs (Intel Xeon)"}, {"method": "r²SCANh", "program": "our DFT code", "values": {"formation energy": -0.526}, "magnetic_order": "ferromagnetic", "vCPU_hours": 10, "longest_run": "Our DFT code, r²SCANh relaxation (8 atoms, 216 k-points, spin-polarised, 4 steps): 15 min on 16 vCPUs (Intel Xeon)"}, {"method": "HSE06, corrected for spin–orbit coupling", "program": "our DFT code", "structure_from": "HSE06", "spin_orbit_shift_from": {"formation energy": "r²SCAN+SOC in our DFT code"}, "values": {"formation energy": -0.642}, "vCPU_hours": 0.37, "longest_run": "Our DFT code, r²SCAN+SOC single point with density of states (4 atoms, 14×14×14 k-mesh): 83 s on 16 vCPUs (Intel Xeon)"}], "the RPA": [{"method": "RPA", "program": "VASP 6.6.1", "structure_from": "r²SCAN", "magnetic_order_of_its_ground_state": "ferromagnetic", "qualified_as": {"formation energy": "from white Sn"}, "uncertainty_of_the_calculation": {"formation energy": 0.04, "cohesive energy": 0.21}, "notes": ["In our two tests on magnetic alloys the RPA was no surer than r²SCAN.", "The RPA's orbitals, r²SCAN's and not PBEsol's, were chosen here partly because they matched measured energies and volumes slightly better, in tests that may have included this crystal."], "values": {"formation energy": -0.45, "cohesive energy": 5.15}}]}, "without_a_value": [{"methods": ["optB86b-vdW in VASP"], "why": "It ran, and gave no value of this that we count. Its report says: Elemental Fe couldn't be calculated in optB86b-vdW, so there is no formation energy."}, {"methods": ["PBE+U in our DFT code"], "why": "Our set-up doesn't run it: PBE+U's Hubbard U and elements' energies were fitted to oxides, and don't hold in an alloy."}, {"methods": ["SCAN in VASP"], "why": "Our set-up doesn't run it."}, {"methods": ["revTPSS in VASP"], "why": "Our set-up doesn't run it."}, {"methods": ["MS2 in VASP"], "why": "It gave no result. The electrons settled in another state when the bands were calculated."}, {"methods": ["r²SCAN-L in VASP"], "why": "Our set-up doesn't run it."}, {"methods": ["AFQMC on cohesion, on r²SCAN in our DFT code"], "why": "Our set-up doesn't run it: As it's set up here, AFQMC walks closed shells at one k-point, so it takes only an insulator without moments, and this crystal isn't one."}, {"methods": ["diffusion Monte Carlo on cohesion, on r²SCAN in our DFT code"], "why": "Our set-up doesn't run it: As it's set up here, diffusion Monte Carlo takes only an insulator without moments, and this crystal isn't one."}]}